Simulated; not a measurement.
{"formula": "Ba2Pt6GaAs", "space_group": "R-3m", "property": "Bader charges", "method": {"name": "r²SCAN, with Bader's analysis of the density", "program": "our DFT code", "known_error": "In our tests on over 100 crystals, our DFT code's and VASP's mean charges of an element differed by 0.01 e in the median, and by about 0.3 e at most, in perchlorates, where our DFT code's match a calculation with all the electrons."}, "notes": ["A Bader charge is not an oxidation state: in a salt it's usually smaller, and in an alloy it also counts how the atoms share the space.", "Our own script averages the atoms' charges, and gives any maximum of the density on a bond between two like atoms of a non-metal or metalloid to those atoms.", "Electrons between the atoms, as in an electride, count as an atom's unless the density has a maximum there.", "The values leave out spin–orbit coupling."], "values": {"mean_charges_e": {"Ba": 1.39, "Pt": -0.6, "Ga": 0.73, "As": 0.11}, "mean_basin_volumes_Å3": {"Ba": 25.8, "Pt": 23.1, "Ga": 13.2, "As": 15.4}}, "structure": {"cell": {"a": 6.691, "c": 16.932}, "sites": [["Ba", "6c", 0, 0, 0.2897], ["Pt", "18h", 0.1345, 0.8655, 0.1177], ["Ga", "3a", 0, 0, 0], ["As", "3b", 0, 0, 0.5]], "relaxed_in": "r²SCAN", "starting_structure": "a calculated one from the Alexandria database"}, "ground_state": {"method": "r²SCAN", "program": "our DFT code", "energy_above_hull_meV_per_atom": 53, "magnetic_order": "none"}, "run_times": {"this_property": ["Our DFT code, r²SCAN single point with Bader charges (10 atoms, 432 k-points): 26 s on 4 vCPUs (AMD EPYC)."]}}